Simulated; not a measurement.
{"formula": "Ni3Cu2Si2", "space_group": "R-3m", "property": "relaxed structure and formation energy", "method": {"name": "r²SCAN", "program": "dft", "known_error": "On alloys and other crystals with few anions or none in our tests, it missed measured formation enthalpies by 0.05 eV per atom and volumes by 1.5% on average. Its competing phases and elements may have used any of our builds. Put on one zero, their energies agreed within 0.13 meV per atom in nine of ten, but about one magnetic run in fifty ended in another state."}, "notes": ["A learned potential took the relaxation's first steps, and DFT finished it. No distortion of lower symmetry was looked for, except any that an order of spins or orbitals brings, so the crystal may be unstable against one.", "The hull is built from a list of measured and predicted phases of these elements, in the same method. Most of those were relaxed by a learned potential and then loosely by DFT, which in a few left the potential's cell as it was.", "In our tests the cohesive energies of 22 transition metals missed by 0.4 eV per atom on average, and a compound carries its elements' errors in proportion.", "The states at the Fermi level are averaged over about 0.1 eV.", "A label such as Ni1 counts that element's sites, in the structure's order.", "The formation energy is relative to ferromagnetic fcc Ni, fcc Cu and diamond Si.", "Our list of phases has no other structure of this formula, so none was compared."], "structure": {"cell": {"a": 3.864, "c": 18.502}, "sites": [["Ni", "3a", 0, 0, 0], ["Ni", "6c", 0, 0, 0.2708], ["Cu", "6c", 0, 0, 0.1338], ["Si", "6c", 0, 0, 0.4012]], "relaxed_in": "r²SCAN", "before_relaxation": {"source": "a calculated one from the Alexandria database", "space_group": "R-3m", "cell": {"a": 3.907, "c": 18.66}, "sites": [["Ni", "3a", 0, 0, 0], ["Ni", "6c", 0, 0, 0.2706], ["Cu", "6c", 0, 0, 0.1339], ["Si", "6c", 0, 0, 0.4017]]}}, "values": {"formation_energy_eV_per_atom": -0.302, "energy_above_hull_meV_per_atom": 67, "cohesive_energy_eV_per_atom": 4.74, "band_gap_eV": 0.0, "states_at_fermi_level_per_eV_per_atom": 0.34, "unenhanced_sommerfeld_coefficient_mJ_per_K2_per_mol_of_atoms": 0.81, "density_g_per_cm3": 7.48, "volume_Å3_per_atom": 11.39, "magnetic_order": "none", "dimensions_of_bonding": 3, "is_polar": false, "nearest_neighbours_Å": {"Ni–Si": 2.23, "Ni–Cu": 2.48}, "neighbours": {"Ni1": "2 Cu at 2.48 Å, 6 Ni at 2.51 Å and 6 Si at 2.56 Å", "Ni2": "4 Si (3 at 2.23 and 1 at 2.41 Å), 3 Ni at 2.51 Å and 4 Cu (1 at 2.53 and 3 at 2.59 Å)", "Cu": "5 Ni (1 at 2.48, 1 at 2.53 and 3 at 2.59 Å), 3 Cu at 2.54 Å and 3 Si at 2.54 Å", "Si": "7 Ni (3 at 2.23, 1 at 2.41 and 3 at 2.56 Å) and 3 Cu at 2.54 Å"}, "shortest_distances_of_other_pairs_Å": {"Si–Si": 3.36}, "lowest_mixture_of_other_formulas": [{"formula": "Ni2Si", "space_group": "Pnma", "share_of_atoms": 0.643, "formation_energy_eV_per_atom": -0.529, "structure_is_from": "the Materials Project"}, {"formula": "Cu4Si", "space_group": "P2_13", "share_of_atoms": 0.357, "formation_energy_eV_per_atom": -0.081, "structure_is_from": "our own calculations"}], "energy_above_that_mixture_meV_per_atom": 67}, "notes_on_the_results": {"notes": ["No lower state came from starting with parallel or opposed spins."]}, "run_times": {"relaxation_and_ground_state": ["The learned potential PET-OMat, first guess at the structure, which DFT may not use (7 atoms): 7 s on 4 vCPUs (Intel Xeon).", "r²SCAN single point, 8 runs: from 6 s (7 atoms, 512 k-points, light settings) to 18 s (14 atoms, 256 k-points, spin-polarised, light settings) on 4 vCPUs (AMD EPYC), summing to 82 s.", "r²SCAN single point, 2 runs (14 atoms, spin-polarised, light settings): 13 s (250 k-points) and 13 s (256 k-points) on 16 vCPUs (AMD EPYC).", "r²SCAN relaxation (7 atoms, 500 k-points, 8 steps): 11 s on 4 vCPUs (AMD EPYC).", "r²SCAN single point with band energies (7 atoms, 500 k-points, bands at 300 k-points): 14 s on 4 vCPUs (AMD EPYC).", "Together these used 15 vCPU-minutes."]}}